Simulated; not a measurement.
{"what": "The least recoil energy that knocks Cl off a surface, as in sputtering and in the ion step of plasma atomic layer etching", "surface": "β-Si₃N₄(0001) with 6.0 NH₂ and 6.0 NH per nm², then modified (added HCl: 1 in the cell, or 0.7 per nm²)", "kick": "It's given to the Cl atom, along the outward normal.", "series": "Other records change the material, its ending, the modifier, its coverage, the kicked atoms or the angle.", "method": "Born–Oppenheimer molecular dynamics in plane-wave PAW DFT, with r²SCAN in VASP, a cutoff of 400 eV and no dipole correction. It has Γ alone, Gaussian smearing of 0.08 eV, whose free energy it follows, and the PAW files Cl, H, N and Si.", "search": "The kicked atoms are given one common velocity, and the rest start still, at 0 K. Velocity Verlet moves them on VASP's forces, with no thermostat and a time step that keeps each move under about 0.1 Å. As bonds stretch, the electrons are solved again from spin-polarised starts, and a lower state is taken. A trial near the threshold then goes back to about where that state became the lower. The energy that it still gains is added to the outward motion of the kicked atoms and their ligands. A trial ends once the leading atom has turned back, or has come clear, with whatever it carries, by 2.5 Å more than the covalent radii's sum and at least 4 Å, or by 0.8 Å less once it's over the whole slab and pulled by under 0.2 eV/Å. One that does neither in 1.6 ps or 700 steps, or that nears the slab's next image, counts as not leaving. One that is clear counts as leaving if it has energy to spare. That is its kinetic energy along the normal, less the binding that remains and the numerical drift of the total energy, of which a hot molecule, or one with atoms that weren't kicked, is charged only its rise's share. The binding comes from the slab and the fragment calculated apart, each neutral and as it stands. Kicks are tried until one that takes it off and one that doesn't lie within 6%. That assumes that a stronger kick never does less, which can fail where the atom runs into others or can take them with it. Where that seemed likely, a weaker kick was tried too.", "limits": "This is one site and one direction, and counts only the first flight. What leaves is taken to be neutral, and the electrons stay in their lowest state that was found. Their total spin is free to change, which a real flight may be too quick for, and would then cost more. There are no vibrations, which would spread the threshold, and no spin–orbit coupling, which would lower it for a heavy open-shell atom. It isn't the ion energy at which sputtering begins, since an ion passes on only part of its energy, and that has to be turned outwards.", "check_against_measurements": "Three thresholds in r²SCAN were checked against electron-beam damage. A threshold's largest part is the energy to free an atom, which was checked by 24 elements' cohesive energies, without zero-point or spin–orbit terms. In r²SCAN those are a mean of 0.36 eV (6%) off, and the differences between elements 0.51 eV (25%), of which 94% have the right sign. The three thresholds meet the marks that were set beforehand, and those differences miss theirs, of 20%. Neither check has a surface of this sort, so it's unchecked.", "slab": "ClH₄₆N₆₉Si₄₅, over 150 Å². The slab was cut from the bulk crystal, with five atomic planes. Its lowest layers are held at the bulk's places, and their cut bonds are capped with H. Its top was annealed with the learned potential PET-MAD-S 1.6, and r²SCAN+rVV10 then chose among several forms. Of the surface before its modification: The crystal's own narrow channels run straight through the slab, to its held back. The modified layer is the lowest, in r²SCAN+rVV10 in our DFT code, of those that learned potentials proposed after 4,000 trial structures. A plasma leaves a layer that is less ordered, and often thicker. Its lattice is r²SCAN+rVV10's, from our DFT code. Its free atoms were relaxed in r²SCAN in VASP, to a largest force of 0.04 eV/Å.", "threshold_in_r²SCAN": {"eV": 5.67, "between_eV": [5.437, 5.736], "found": "where the spare energy vanishes, by interpolation", "the_Cl_leaves_just_above_it_as": "Cl", "ratio_to_the_frozen_removal_energy": 1.04}, "the_kicked_atoms": {"about": "In r²SCAN, before the kick. Bonds are judged by distance, up to 1.25 times the covalent radii's sum, but none is counted between a compound's cations, and only one for an H on a non-metal. Bader's charges scatter by about 0.1 e between like atoms.", "kicked_mass_Da": 35.5, "depth_of_the_Cl_under_the_highest_atom_Å": 0.0, "bonds_to_the_rest_Å": "none", "nearest_contact": "Cl–H, at 1.92 Å. With no bond by that rule, it may still be held by its charge or by hydrogen bonds.", "Bader_charges_e": {"the_kicked_Cl": -0.78}, "the_slab's_gap_on_these_k_points_eV": 4.24}, "frozen_removal_energy": {"about": "The energy to take the kicked atoms far away with every atom frozen, theirs and the slab's, as single points on the r²SCAN structure. The slab and the free atoms are each neutral, and each the lowest that a few starting spins led to. The other methods start from r²SCAN's electronic states, and only rVV10 has long-range dispersion. Nothing relaxes, so it's more than a desorption energy.", "eV": {"r²SCAN": 5.46, "r²SCAN+rVV10": 5.53, "PBEsol": 5.58, "RPBE": 5.05, "HSE06": 5.41}, "the_methods": "agree that it costs energy", "spread_eV": 0.53, "spread_%_of_r²SCAN's": 9.8, "moments_in_r²SCAN_μB": {"free Cl": 1, "the slab that is left": 1.0}}, "trials_in_r²SCAN": [{"kick_eV": 2.719, "outcome": "Cl comes clear, but would fall back", "after_fs": 99, "steps_calculated": 66, "highest_rise_Å": 2.9, "kinetic_energy_along_the_normal_eV": 0.75, "binding_that_remains_eV": 3.61, "spare_eV": -2.9, "drift_of_the_total_energy_%_of_the_kick": 1.6}, {"kick_eV": 5.437, "outcome": "Cl comes clear, but would fall back", "after_fs": 60, "steps_calculated": 40, "highest_rise_Å": 2.92, "kinetic_energy_along_the_normal_eV": 3.39, "binding_that_remains_eV": 3.55, "spare_eV": -0.23, "drift_of_the_total_energy_%_of_the_kick": 1.3}, {"kick_eV": 5.736, "outcome": "Cl leaves", "after_fs": 58, "steps_calculated": 39, "highest_rise_Å": 2.94, "kinetic_energy_along_the_normal_eV": 3.68, "binding_that_remains_eV": 3.54, "spare_eV": 0.06, "drift_of_the_total_energy_%_of_the_kick": 1.3}, {"kick_eV": 6.052, "outcome": "Cl leaves", "after_fs": 55, "steps_calculated": 37, "highest_rise_Å": 2.89, "kinetic_energy_along_the_normal_eV": 4.01, "binding_that_remains_eV": 3.57, "spare_eV": 0.37, "drift_of_the_total_energy_%_of_the_kick": 1.2}, {"kick_eV": 7.943, "outcome": "Cl leaves", "after_fs": 46, "steps_calculated": 32, "highest_rise_Å": 2.84, "kinetic_energy_along_the_normal_eV": 5.9, "binding_that_remains_eV": 3.59, "spare_eV": 2.22, "drift_of_the_total_energy_%_of_the_kick": 1.1}], "the_slowest_flight_that_left": {"about": "In r²SCAN, after the kick of 5.736 eV. The rise, the kinetic energy and the pull are along the normal, for the centre of mass of the kicked atoms with any ligands that hung on them, less any that have broken away. Their moment is that within the PAW spheres, which hold only part of it.", "columns": ["fs", "rise_Å", "kinetic_energy_eV", "the_cell's_potential_energy_eV", "pull_back_eV_per_Å", "moment_μB"], "rows": [[10.3, 0.57, 5.51, 0.22, 0.71, 0.0], [19.3, 1.06, 5.1, 0.6, 0.92, 0.0], [28.3, 1.52, 4.67, 0.99, 0.9, 0.0], [38.8, 2.04, 4.24, 1.36, 0.76, 0.0], [49.3, 2.53, 3.9, 1.66, 0.6, 0.0]], "hardest_pull_eV_per_Å": 0.94, "at_a_rise_of_Å": 1.21, "as_Cl_comes_clear": {"angle_from_the_normal_deg": 4, "kinetic_energy_of_its_sideways_motion_eV": 0.02, "kinetic_energy_of_the_slab_eV": 0.24, "largest_move_of_an_atom_of_the_slab_Å": 0.8}}, "least_energy_of_a_particle_that_could_give_the_kick": {"about": "By the kinematics of one elastic head-on collision, from the r²SCAN threshold. They hold only for one direct hit from behind the atom, as by an electron that has crossed a thin foil, and aren't thresholds for a plasma's ions.", "an_ion_eV": {"He": 15.5, "Ne": 6.13, "Ar": 5.69, "Kr": 6.79, "Xe": 8.47}, "an_electron_keV": 84.6}, "tests_of_the_method": {"The frozen removal energy in r²SCAN on a shifted 2×2 mesh": {"eV": 5.48, "difference_eV": 0.02, "difference_%": 0.4}, "The whole search in r²SCAN with half the time step": {"eV": 5.66, "difference_eV": -0.01, "difference_%": -0.1, "between_eV": [5.509, 5.812]}}, "structure": {"about": "In Å, with atoms counted from 0.", "cell": [[13.158, 0.0, 0.0], [-6.579, 11.395, 0.0], [0.0, 0.0, 23.6]], "symbols": ["Si", "Si", "Si", "Si", "Si", "Si", "Si", "Si", "Si", "N", "N", "N", "N", "N", "N", "N", "N", "N", "N", "N", "N", "Si", "Si", "Si", "Si", "Si", "Si", "Si", "Si", "Si", "N", "N", "N", "N", "N", "N", "N", "N", "N", "N", "N", "N", "H", "H", "H", "H", "H", "H", "H", "H", "H", "H", "H", "H", "H", "H", "H", "H", "H", "H", "Si", "Si", "Si", "Si", "Si", "Si", "Si", "Si", "Si", "N", "N", "N", "N", "N", "N", "N", "N", "N", "N", "N", "N", "Si", "Si", "Si", "Si", "Si", "Si", "Si", "Si", "Si", "N", "N", "N", "N", "N", "N", "N", "N", "N", "N", "N", "N", "Si", "Si", "Si", "Si", "Si", "Si", "Si", "Si", "Si", "N", "N", "N", "N", "N", "N", "N", "N", "N", "N", "N", "N", "H", "H", "H", "H", "H", "H", "H", "H", "N", "N", "N", "H", "H", "H", "H", "N", "N", "N", "H", "H", "H", "H", "H", "N", "N", "N", "H", "H", "H", "Cl", "H", "H", "H", "H", "H", "H", "H", "H"], "positions": [[1.52, 2.207, 3.197], [1.52, 9.804, 3.197], [8.099, 6.006, 3.197], [3.908, 4.011, 3.197], [10.487, 0.212, 3.197], [-2.672, 7.809, 3.197], [1.152, 5.177, 3.197], [7.731, 1.378, 3.197], [7.731, 8.975, 3.197], [2.193, 3.798, 3.197], [8.772, 0.0, 3.197], [-4.386, 7.597, 3.197], [-0.203, 9.989, 3.197], [6.376, 6.19, 3.197], [-0.203, 2.392, 3.197], [4.609, 2.426, 3.197], [4.609, 10.023, 3.197], [-1.97, 6.225, 3.197], [-4.406, 10.375, 3.197], [2.173, 6.577, 3.197], [8.752, 2.779, 3.197], [5.059, 1.591, 4.649], [5.059, 9.188, 4.649], [-1.52, 5.39, 4.649], [-3.908, 11.183, 4.649], [2.672, 7.384, 4.649], [9.251, 3.586, 4.649], [-1.152, 10.017, 4.649], [5.427, 6.218, 4.649], [-1.152, 2.42, 4.649], [4.386, 0.0, 4.649], [4.386, 7.597, 4.649], [-2.193, 3.798, 4.649], [0.203, 5.205, 4.649], [6.782, 1.406, 4.649], [6.782, 9.003, 4.649], [1.97, 1.372, 4.649], [1.97, 8.969, 4.649], [8.549, 5.171, 4.649], [4.406, 4.818, 4.649], [10.985, 1.02, 4.649], [-2.173, 8.617, 4.649], [4.546, 1.866, 2.36], [4.546, 9.463, 2.36], [-2.033, 5.664, 2.36], [-3.89, 10.602, 2.359], [2.69, 6.803, 2.359], [9.268, 3.005, 2.359], [-0.657, 10.323, 2.36], [5.922, 6.525, 2.36], [-0.657, 2.727, 2.36], [1.971, 1.461, 2.0], [1.971, 9.058, 2.0], [8.55, 5.26, 2.0], [4.328, 4.775, 2.0], [10.907, 0.976, 2.0], [-2.251, 8.573, 2.0], [0.28, 5.159, 2.0], [6.859, 1.361, 2.0], [6.859, 8.958, 2.0], [1.504, 2.212, 6.102], [1.504, 9.812, 6.085], [8.085, 6.008, 6.105], [3.912, 4.001, 6.109], [10.499, 0.2, 6.108], [-2.666, 7.792, 6.102], [1.156, 5.188, 6.105], [7.741, 1.398, 6.104], [7.737, 8.988, 6.111], [2.19, 3.802, 6.118], [8.773, 0.002, 6.135], [-4.385, 7.597, 6.12], [-0.219, 9.985, 6.095], [6.358, 6.183, 6.1], [-0.224, 2.388, 6.099], [4.626, 2.417, 6.092], [4.617, 10.007, 6.104], [-1.956, 6.209, 6.099], [-4.403, 10.394, 6.093], [2.173, 6.596, 6.098], [8.761, 2.799, 6.102], [5.079, 1.583, 7.547], [5.089, 9.174, 7.563], [-1.499, 5.392, 7.569], [-3.916, 11.213, 7.548], [2.68, 7.396, 7.55], [9.248, 3.615, 7.565], [-1.184, 10.002, 7.545], [5.412, 6.192, 7.562], [-1.163, 2.406, 7.567], [4.386, 0.001, 7.627], [4.388, 7.59, 7.632], [-2.189, 3.802, 7.659], [0.225, 5.233, 7.569], [6.805, 1.418, 7.565], [6.804, 9.016, 7.571], [1.956, 1.392, 7.555], [1.951, 8.976, 7.548], [8.528, 5.184, 7.566], [4.399, 4.793, 7.572], [10.983, 0.998, 7.572], [-2.163, 8.591, 7.558], [1.548, 2.219, 9.03], [1.514, 9.875, 8.93], [8.104, 6.021, 9.034], [3.92, 3.994, 9.06], [10.496, 0.214, 9.043], [-2.695, 7.828, 9.029], [1.158, 5.165, 9.033], [7.72, 1.391, 9.037], [7.74, 8.991, 9.058], [2.204, 3.813, 9.163], [8.775, 0.01, 9.211], [-4.394, 7.602, 9.157], [-0.173, 10.038, 8.934], [6.412, 6.217, 8.944], [-0.152, 2.415, 8.945], [4.577, 2.427, 8.93], [4.528, 10.023, 8.937], [-2.008, 6.261, 8.952], [-4.402, 10.352, 8.926], [2.171, 6.559, 8.961], [8.757, 2.738, 8.951], [4.171, 1.797, 9.625], [4.562, 9.454, 9.784], [-3.674, 10.354, 9.641], [2.894, 6.61, 9.685], [9.507, 2.707, 9.645], [-0.502, 10.751, 9.593], [5.932, 6.613, 9.751], [-0.491, 3.087, 9.637], [2.114, 1.415, 10.44], [1.761, 8.878, 10.451], [8.657, 5.206, 10.449], [1.276, 9.333, 11.226], [8.621, 5.76, 11.299], [1.335, 7.956, 10.27], [8.348, 4.256, 10.612], [4.466, 4.598, 10.56], [10.944, 1.085, 10.456], [-2.281, 8.727, 10.435], [4.048, 5.395, 11.034], [10.539, 0.756, 11.326], [5.473, 4.692, 10.642], [11.92, 1.333, 10.571], [-1.332, 8.993, 10.641], [0.177, 5.109, 10.446], [6.729, 1.296, 10.449], [6.955, 9.171, 10.563], [0.65, 4.864, 11.308], [6.399, 8.441, 11.0], [6.456, 10.046, 10.688], [4.228, 7.731, 11.633], [2.739, 8.625, 10.81], [-2.433, 5.63, 9.637], [7.244, 1.132, 11.309], [2.243, 1.992, 11.263], [-2.847, 8.58, 11.261], [6.026, 2.015, 10.582], [1.81, 0.478, 10.667], [-0.544, 5.806, 10.584]], "held_atoms": [0, 1, 2, 3, 4, 5, 6, 7, 8, 9, 10, 11, 12, 13, 14, 15, 16, 17, 18, 19, 20, 21, 22, 23, 24, 25, 26, 27, 28, 29, 30, 31, 32, 33, 34, 35, 36, 37, 38, 39, 40, 41, 42, 43, 44, 45, 46, 47, 48, 49, 50, 51, 52, 53, 54, 55, 56, 57, 58, 59], "kicked_atoms": [152], "direction_of_the_kick": [0, 0, 1], "moves_of_over_0.2_Å_by_the_end_of_the_trial_at_5.736_eV": {"H 124": [0.55, 0.27, -0.04], "H 126": [0.14, -0.25, -0.13], "H 134": [-0.1, -0.39, -0.01], "H 136": [0.63, -0.08, -0.1], "H 141": [-0.24, -0.71, 0.29], "H 143": [-0.1, 0.19, 0.17], "H 150": [0.51, -0.07, 0.24], "H 151": [0.33, -0.06, 0.32], "Cl 152": [-0.09, 0.05, 2.94], "H 153": [0.06, 0.49, 0.17]}}, "notes_on_the_results": {"doubts": ["The Cl is an ion on the surface, by its Bader charge, and what leaves is taken to be neutral. Unless a proton moves, much of the threshold is the cost of moving an electron."]}, "run_times": ["r²SCAN relaxation in VASP (161 atoms): 464 s on 32 vCPUs (Intel Xeon).", "single point in VASP (r²SCAN), 12 runs (160 to 161 atoms): 85 to 524 s each on 32 vCPUs (AMD EPYC, Intel Xeon).", "single points of a free atom or molecule in VASP, in several spin states (r²SCAN) (1 atoms): 31 s on 16 vCPUs (AMD EPYC).", "a leg of a r²SCAN trajectory in VASP, 8 runs (161 atoms): 1,070 to 3,041 s each on 32 vCPUs (AMD EPYC).", "single points in VASP (r²SCAN, r²SCAN+rVV10, PBEsol, RPBE), 2 runs (160 to 161 atoms): 154 to 657 s each on 32 vCPUs (AMD EPYC, Intel Xeon).", "single points of a free atom or molecule in VASP, in several spin states (r²SCAN, r²SCAN+rVV10, PBEsol, RPBE) (1 atoms): 41 s on 16 vCPUs (AMD EPYC).", "r²SCAN single point in VASP, with Bader's charges by critic2 (161 atoms): 138 s on 32 vCPUs (AMD EPYC).", "single points in VASP (r²SCAN, HSE06), 2 runs (160 to 161 atoms): 580 to 1,161 s each on 32 vCPUs (AMD EPYC, Intel Xeon).", "single points of a free atom or molecule in VASP, in several spin states (r²SCAN, HSE06) (1 atoms): 42 s on 16 vCPUs (Intel Xeon)."]}